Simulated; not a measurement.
{"formula": "Sr5CaAl2O8F2", "space_group": "Fmm2", "property": "point defect", "of": {"defect": "Si on Al's site"}, "method": {"name": "r²SCAN supercell at one k-point, searched from several starting structures in PBEsol, corrected for its size, and set against HSE06's band edges", "program": "VASP 6.6.1, with our DFT code for the band edges and the permittivity, and pydefect 0.10.1 for the correction"}, "notes": ["Charges from +1 to −3 were calculated, in a supercell of 72 atoms whose images lie 9.5 Å apart. There, at one mean-value k-point, away from Γ, VASP relaxed 21 defect structures with PBEsol, and then, with r²SCAN, the best at each charge that the defect held. A relaxation stops, often at its first step in the second functional, once it is predicted to gain under 4 meV more in the first or 8 meV in the second, and that gain is counted. One that runs out of steps may have up to 50 meV left. The size correction (after Kumagai and Oba) uses a static permittivity of 16.1 to 17.1 by axis.", "The remaining notes are on the crystal's structure and ground state.", "The gap in r²SCAN is typically 20 to 30% too narrow, by our tests."], "caution": "Some of these results are doubtful; see the notes after them.", "values": {"host_band_gap_eV": 5.99, "stable_charges": null, "transition_levels": [{"charges": "+1/0", "above_valence_band_eV": null, "below_conduction_band_eV": null}, {"charges": "0/-1", "above_valence_band_eV": null, "below_conduction_band_eV": null}], "formation_energy_with_fermi_level_at_valence_band_top_eV": {"+1": -3.37, "0": null, "-1": 7.63, "-2": 13.8, "-3": 19.93}, "formation_energy_with_fermi_level_in_mid_gap_eV": -0.38, "growth_for_these_energies": {"favours_the_defect": "most", "chemical_potentials_from_elements_at_0_K_eV": {"Si": -0.34, "Al": -0.7}, "in_equilibrium_with": ["the phases into which the crystal would decompose, in its place", "solid SrF₂ from the Materials Project", "solid Sr₂Al₃O₆F (structure by analogy)", "solid Sr₃AlO₄F from the Materials Project", "solid SrSi from the Materials Project", "solid Sr₂SiO₄ from the Materials Project"]}, "unpaired_electrons": {"+1": 0, "0": 1, "-1": 0}}, "structure": {"cell": {"a": 9.514, "b": 11.077, "c": 9.41}, "sites": [["Sr", "4a", 0, 0, 0], ["Sr", "8b", 0.25, 0.25, 0.0903], ["Sr", "8d", 0.1678, 0, 0.3359], ["Ca", "4a", 0, 0, 0.6623], ["Al", "8c", 0, 0.2497, 0.3366], ["O", "8c", 0, 0.1471, 0.4831], ["O", "8c", 0, 0.1466, 0.1934], ["O", "16e", 0.1418, 0.1473, 0.8327], ["F", "8d", 0.2441, 0, 0.5872]], "relaxed_in": "r²SCAN", "starting_structure": "a calculated one from the Materials Project"}, "ground_state": {"method": "r²SCAN", "program": "our DFT code", "energy_above_hull_meV_per_atom": 9, "magnetic_order": "none"}, "notes_on_the_results": {"notes": ["Aligned by the mean electrostatic potential, HSE06's valence-band top lies 0.77 eV below r²SCAN's, and its conduction-band bottom 0.08 eV above r²SCAN's, whose gap is 5.14 eV with the supercell's settings. Unless it is said below, a deep level stays put while those edges move, so its depth changes by that edge's shift.", "The charges' crossing (+1/−1) lies 5.50 eV above the valence-band top.", "At a charge of +1, it has 4 O at 1.65 Å, where Al had 4 O at 1.77 Å. At a charge of −1, it has 3 O at 1.70 to 1.75 Å, where Al had 4 O at 1.77 Å (of which 1 O is now 2.50 Å away), and lies 0.5 Å off the site, and one O atom has moved 0.9 Å off its site. At a charge of 0 the defect has the localised electron. 25% of its orbital is on one Si, with 44% in all on two O and 8% on one Sr nearby. The Si's 4 bonds to O, of 1.65 Å, lengthen by between 0.06 and 0.14 Å. The Si moves 0.28 Å relative to those neighbours.", "At a charge of −3 it or the atoms near it can rearrange, but the best such structure that was found misses being stable by 0.30 eV where it comes nearest: it has 3 O at 1.72 to 1.76 Å, where Al had 4 O at 1.77 Å (of which 1 O is now 2.40 Å away), and lies 0.5 Å off the site, and 2 O atoms have moved 0.8 to 1.0 Å off their sites.", "These energies put the crystal 9 meV per atom above its competing phases of other formulas, which is within the functional's error, so it is taken as level with them, which narrows the chemical potentials' range or fixes them.", "The following capture's numbers are only for information, and aren't settled, since the energy of one of its two charges isn't. At a charge of 0 the defect can capture a hole from the valence-band top, which frees 5.18 eV. The atoms then move, by 3.9 amu^½ Å in mass-weighted distance, and give 2.77 eV to phonons, so the emission peaks at 2.42 eV. Of that relaxation, 0.47 eV is the correction for the cell's size, mostly for the ions' polarisation beyond it. The motion and its forces are only those within the cell. By the forces that set off that motion, the phonons' mean energy is 57 meV, and so the Huang–Rhys factor is 48. That makes the band 0.94 eV wide at half its height in the cold, and 1.05 eV at 300 K. The two states' parabolas cross 0.53 eV up, which is the classical barrier to capture without light. Any error in HSE06's gap passes into these energies.", "At a charge of 0 the electron is loosely trapped. In our tests such ones came out up to 1.1 eV deeper than in HSE06, so that charge's energy and levels aren't settled.", "These numbers aren't settled, and are only for information. The charges that came out stable are +1, 0 and −1. With the Fermi level at the valence-band top, the formation energy came out at 1.81 eV at a charge of 0. A localised carrier's energy is from an orbital of the distorted cell without it, and moves with its band edge from r²SCAN to HSE06. Counted from the valence-band top, the runs put the level (+1/0) at 5.18 eV and the level (0/−1) at 5.82 eV.", "F₂ and O₂ are taken as no richer than at 1000 K and 1 bar, and all else is at 0 K. With the Fermi level less than 3.37 eV above the valence-band top its energy is below zero, so it would form until it had pushed the Fermi level back.", "Only the nearest neighbours are listed, so longer bonds may be left out. HSE06 often makes so wide a gap too narrow, by a few tenths of an eV or, in the widest, by over 2 eV, so levels may lie further from one edge or both than is given, and one just inside the true gap may be missed. The edges' error also passes into the formation energies of charged states, and of those with a shallow or localised carrier."], "on_the_method": {"known_error": "Twenty donors' levels were 0.15 eV from measured ones on average, but the seven deeper than 0.1 eV were 0.4 off and the worst 1.4; formation energies were 0.5 eV off for Schottky and Frenkel pairs, nearly all in halides, and a like calculation of neutral oxygen vacancies was 0.8 eV off."}}, "run_times": {"this_property": ["Our DFT code, r²SCAN single point (18 atoms, 36 k-points): 14 s on 4 vCPUs (Intel Xeon).", "Our DFT code, HSE06 single point with band energies (18 atoms, 3×3×3 k-mesh, bands at 2 k-points): 69 s on 16 vCPUs (Intel Xeon).", "Our DFT code, r²SCAN single point with band energies (18 atoms, 75 k-points, bands at 4 k-points): 16 s on 4 vCPUs (Intel Xeon).", "Our DFT code, r²SCAN DFPT Γ-point phonons, permittivity and Born charges with their ground state (18 atoms, 36 k-points, further k-points of its own for the field's response): 35 s on 16 vCPUs (AMD EPYC).", "pydefect, finite-size charge corrections, 29 runs: 2 to 5 s each on 4 vCPUs (AMD EPYC), summing to 74 s.", "Its runs, timed or not, include those on the perfect crystal, and any on an element, but not those behind its hull of competing phases."]}}